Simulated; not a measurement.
{"formula": "Ga2Al2GeO8", "space_group": "C2/m", "property": "lattice thermal conductivity", "of": {"temperature_K": 600}, "method": {"name": "the phonons' Boltzmann equation with three-phonon, four-phonon and isotope scattering, and wave-like tunnelling between branches, on forces from r²SCAN", "program": "The DFT code, phono3py 4.13 and FourPhonon 1.3, with our own scripts for the force constants", "known_error": "In our test of r²SCAN near 300 K on 44 crystals that are bonded in three dimensions, it lay typically 13% above single crystals' measured values and 50% above polycrystals', and one in ten was off by a factor of 2."}, "notes": ["The crystal is taken as perfectly ordered, and any mixing of its elements on one kind of site, as in a solid solution, would usually lower the conductivity, and greatly if their masses differ widely.", "The conductivity is a mean over directions, for the perfect lattice as it is at 0 K, whether or not that survives to this temperature.", "The force constants were fitted to the forces in 108 randomly displaced supercells, with Born charges found by perturbation theory with r²SCAN.", "The strongest bonds set the cubic forces' share, which says little of a loosely held atom.", "The carriers' medians are weighted by the heat that each mode carries, and that of the free path needn't be the product of the other two. These medians follow whichever modes still carry the heat, so more scattering can raise them.", "The carriers' speed along a direction is only its part that way, and the figures that name no direction are of the mean.", "Branches are counted from the lowest at each wavevector.", "The phonons' mesh has 850 wavevectors, and a listed mode's share of the heat is that of all its equivalent wavevectors together. The modes nearest Γ also stand for the longer waves that the mesh misses, so their shares, and those of the lowest frequencies, depend on the mesh.", "Tunnelling between branches is in the conductivity, and is left out of the shares of the heat and of the medians.", "An element's sites are numbered in the order in which the structure lists them.", "Wavevectors q are in the reciprocal axes of the conventional cell.", "The remaining notes are on the crystal's structure and ground state.", "The gap in r²SCAN is typically 20 to 30% too narrow, by our tests."], "structure": {"cell": {"a": 11.919, "b": 2.943, "c": 9.282, "beta": 125.06}, "sites": [["Ga", "4i", 0.4603, 0, 0.2836], ["Al", "4i", 0.2438, 0, 0.6362], ["Ge", "2a", 0, 0, 0], ["O", "4i", 0.1155, 0, 0.6905], ["O", "4i", 0.1596, 0, 0.2228], ["O", "4i", 0.3517, 0, 0.5364], ["O", "4i", 0.4339, 0, 0.0677]], "relaxed_in": "r²SCAN", "starting_structure": "a calculated one from the Open Quantum Materials Database"}, "values": {"conductivity_W_per_m_K": 9.8, "conductivity_by_axis_W_per_m_K": {"a": 5.9, "b": 15, "c": 7.6}, "principal_conductivities_W_per_m_K": [5.8, 8.0, 15], "isotopically_pure_conductivity_W_per_m_K": 9.8, "conductivity_in_100_nm_grains_W_per_m_K": 6.9, "conductivity_by_axis_within_one_100_nm_grain_W_per_m_K": {"a": 3.7, "b": 12, "c": 4.8}, "frequency_below_which_heat_is_carried_in_100_nm_grains_cm-1": {"50%": 129, "90%": 314}, "percent_of_heat_by_the_lowest_three_branches_in_100_nm_grains": 57, "lattice_thermal_diffusivity_mm2_per_s": 2.7, "isochoric_heat_capacity_MJ_per_m3_K": 3.62, "heat_carriers": {"median_free_path_nm": 28, "median_speed_km_per_s": 4.1, "median_lifetime_ps": 6.4, "percent_of_heat_capacity_that_carries_half_the_heat": 0.88}, "heat_carriers_along_the_best_direction": {"median_speed_km_per_s": 3.2, "median_lifetime_ps": 4.3, "percent_of_heat_capacity_that_carries_half_the_heat": 1.5}, "heat_carriers_along_the_worst_direction": {"median_speed_km_per_s": 3.2, "median_lifetime_ps": 11, "percent_of_heat_capacity_that_carries_half_the_heat": 0.2}, "frequency_below_which_heat_is_carried_cm-1": {"50%": 97, "90%": 262}, "percent_of_heat_by_frequency_cm-1": {"0 to 50": 18, "50 to 100": 33, "100 to 150": 20, "150 to 200": 12, "200 to 250": 6, "250 to 300": 3, "300 to 350": 2, "350 to 400": 1, "over 400": 5}, "percent_of_heat_by_branch": {"1": 21, "2": 24, "3": 23, "4": 6, "5": 4, "6": 4, "7 to 39": 18}, "modes_that_carry_the_most_heat": [{"branch": 3, "at": "q = (1/5, 0, 0)", "equivalent_wavevectors": 2, "frequency_cm-1": 46, "speed_km_per_s": 6.9, "lifetime_ps": 38, "percent_of_heat": 2.5}, {"branch": 2, "at": "q = (0, 1/17, 0)", "equivalent_wavevectors": 2, "frequency_cm-1": 33, "speed_km_per_s": 5.0, "lifetime_ps": 64, "percent_of_heat": 2.3}, {"branch": 3, "at": "q = (0, 1/17, 0)", "equivalent_wavevectors": 2, "frequency_cm-1": 60, "speed_km_per_s": 8.9, "lifetime_ps": 20, "percent_of_heat": 2.2}, {"branch": 3, "at": "q = (1/5, 1/17, 0)", "equivalent_wavevectors": 4, "frequency_cm-1": 76, "speed_km_per_s": 8.0, "lifetime_ps": 12, "percent_of_heat": 2.0}, {"branch": 3, "at": "q = (0, 0, 1/5)", "equivalent_wavevectors": 2, "frequency_cm-1": 74, "speed_km_per_s": 8.0, "lifetime_ps": 20, "percent_of_heat": 1.9}, {"branch": 3, "at": "q = (1/5, 0, −1/5)", "equivalent_wavevectors": 2, "frequency_cm-1": 62, "speed_km_per_s": 8.2, "lifetime_ps": 18, "percent_of_heat": 1.9}, {"branch": 2, "at": "q = (1/5, 1/17, −1/5)", "equivalent_wavevectors": 4, "frequency_cm-1": 51, "speed_km_per_s": 5.1, "lifetime_ps": 26, "percent_of_heat": 1.7}, {"branch": 3, "at": "q = (1/5, 1/17, −1/5)", "equivalent_wavevectors": 4, "frequency_cm-1": 84, "speed_km_per_s": 8.0, "lifetime_ps": 10, "percent_of_heat": 1.6}], "heat_capacity_weighted_anharmonic_linewidth_percent_of_frequency": 2.3, "cubic_forces_at_classical_thermal_displacements_percent_of_harmonic": 18, "four_phonon_percent_of_heat_carrying_phonons_scattering": 6, "tunnelling_percent_of_conductivity": 6}, "ground_state": {"method": "r²SCAN", "program": "dft", "energy_above_hull_meV_per_atom": 5, "magnetic_order": "none"}, "notes_on_the_results": {"notes": ["The direction of the lowest principal value lies 8° from a.", "The conductivity would be 7% higher without four-phonon scattering, and 1% lower in the relaxation-time approximation.", "Our own correction for the longest sound waves, which phono3py's mesh samples poorly, gives 12% of the conductivity.", "The grains' walls are taken to scatter every phonon. The conductivity in grains includes 0.62 W/(m K) of tunnelling, which was calculated again with the walls' scattering added to the modes' widths. The values by axis within one grain include tunnelling.", "Tunnelling isn't calculated again for the mean values without four-phonon scattering and with one isotope of each element, but is held at 0.62 W/(m K).", "By the fitted force constants, the lowest optical mode at Γ is 118 cm⁻¹, moving the atoms mostly along b, with 83% of its kinetic energy on Ga and 16% on O (14% on O1); and the lowest mode of the waves that double the cell, at the zone-boundary point q = (1, 0, 0), is 81 cm⁻¹, with 42% of its kinetic energy on O (15% on O1 and 13% on O4), 36% on Ge and 20% on Ga. A mode can be low because its atoms are heavy, so these shares needn't show which atom is held most loosely.", "A separate calculation of its harmonic spectrum, by frozen waves, found no imaginary mode at its own wavevectors."]}, "run_times": {"this_property": ["Drawing of randomly displaced supercells: 2 s on 4 vCPUs (AMD EPYC).", "r²SCAN single point, 50 runs: from 7 s (65 atoms, 2×2×2 k-mesh) to 15 s (65 atoms, 10 k-points) on 16 vCPUs (AMD EPYC), summing to 8.0 min.", "r²SCAN single point, 62 runs: from 10 s (52 atoms, 4 k-points) to 24 s (39 atoms, 18 k-points) on 4 vCPUs (AMD EPYC), summing to 16 min.", "r²SCAN DFPT permittivity and Born charges with their ground state (13 atoms, 81 k-points, further k-points of its own for the field's response): 11 s on 16 vCPUs (AMD EPYC).", "phono3py and FourPhonon, phonon Boltzmann transport with three-phonon scattering and randomly sampled four-phonon processes, after a fit of force constants to given forces (13 atoms, 850 three-phonon q-points): 6.2 min on 16 vCPUs (AMD EPYC).", "Together these used 4.9 vCPU-hours."]}}